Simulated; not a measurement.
{"formula": "MnV4Se8", "space_group": "F-43m", "property": "electric field gradients and quadrupole couplings", "method": {"name": "r²SCAN", "program": "dft", "known_error": "In our tests on 74 crystals, none a known magnet or with a U, 83 quadrupole couplings lay typically 10% from the measured ones, but small ones can be far off, and in four salts with nearly degenerate d orbitals Fe's Mössbauer splittings were mostly 1.6 to 3 times too large."}, "notes": ["The gradients are for atoms at rest. Vzz is the tensor's principal value of largest size. A coupling is the size of eQVzz/h, for the isotope's tabulated quadrupole moment Q (Stone, IAEA, INDC(NDS)-0833, 2021). A site's number counts its element's sites in the structure's order.", "The gradients are those of the magnetic state, whose order, uneven filling of the orbitals or slight distortion can give a site a gradient or an asymmetry that the structure's symmetry forbids. Where it makes a site's atoms differ, the largest is given. An NQR line leaves out the hyperfine field of that order, which would split it.", "The remaining notes are on the crystal's structure and ground state.", "r²SCAN can choose the wrong magnetic order, or give one to a crystal that really has none."], "caution": "The crystal's structure or ground state is in some doubt; see the notes after the results.", "values": {"sites": {"Mn": {"Vzz_1e21_V_per_m2": 0.0}, "V": {"Vzz_1e21_V_per_m2": -0.21, "asymmetry": 0.0, "Vzz_axis": "along ⟨111⟩", "isotope": "51V", "quadrupole_coupling_size_MHz": 0.265, "highest_NQR_line_MHz": 0.057}, "Se1": {"Vzz_1e21_V_per_m2": -1.53, "asymmetry": 0.0}, "Se2": {"Vzz_1e21_V_per_m2": -7.53, "asymmetry": 0.0}}}, "structure": {"cell": {"a": 10.332}, "sites": [["Mn", "4a", 0, 0, 0], ["V", "16e", 0.3902, 0.3902, 0.3902], ["Se", "16e", 0.137, 0.137, 0.137], ["Se", "16e", 0.6271, 0.6271, 0.6271]], "relaxed_in": "r²SCAN", "starting_structure": "a calculated one from the Alexandria database"}, "ground_state": {"method": "r²SCAN", "program": "dft", "energy_above_hull_meV_per_atom": 0, "magnetic_order": "ferromagnetic"}, "notes_on_the_results": {"notes": ["Among the atoms of V, Vzz lies along 4 different directions.", "By Löwdin's projections, V's d orbitals hold 3.70 electrons, and dxy + dx²−y² − (dxz + dyz)/2 − dz² is −0.04, with z along the axis of Vzz. These counts move charge from anions to cations, so they compare only between sites with like neighbours, and to about 0.03 electron. A positive imbalance makes Vzz more positive, but uneven p orbitals, which aren't counted, often outweigh it.", "The remaining notes are on the crystal's structure and ground state.", "Without a U, the gap in r²SCAN of a compound with moments on an open d shell can be several times too narrow."]}, "run_times": {"this_property": ["r²SCAN single point with electric field gradients (13 atoms, 5×5×5 k-mesh, spin-polarised): 43 s on 4 vCPUs (AMD EPYC).", "r²SCAN single point (13 atoms, 5×5×5 k-mesh, spin-polarised): 54 s on 4 vCPUs (AMD EPYC).", "Together these used 6.5 vCPU-minutes."]}}